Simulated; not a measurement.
{"formula": "GaCrGeO6", "space_group": "P4_2nm", "property": "electric field gradients and quadrupole couplings", "method": {"name": "r²SCAN+U (U = 1 eV on Cr)", "program": "dft", "known_error": "In our tests on 74 crystals, none a known magnet or with a U, 83 quadrupole couplings lay typically 10% from the measured ones, but small ones can be far off, and in four salts with nearly degenerate d orbitals Fe's Mössbauer splittings were mostly 1.6 to 3 times too large."}, "notes": ["The gradients are for atoms at rest. Vzz is the tensor's principal value of largest size. A coupling is the size of eQVzz/h, for the isotope's tabulated quadrupole moment Q (Stone, IAEA, INDC(NDS)-0833, 2021). A site's number counts its element's sites in the structure's order.", "The gradients are those of the magnetic state, whose order, uneven filling of the orbitals or slight distortion can give a site a gradient or an asymmetry that the structure's symmetry forbids. Where it makes a site's atoms differ, the largest is given. An NQR line leaves out the hyperfine field of that order, which would split it.", "The remaining notes are on the crystal's structure and ground state.", "r²SCAN+U can choose the wrong magnetic order, or give one to a crystal that really has none."], "caution": "Some of these results are doubtful; see the notes after them.", "structure": {"cell": {"a": 4.425, "c": 8.733}, "sites": [["Ga", "2a", 0, 0, 0], ["Cr", "2a", 0, 0, 0.3337], ["Ge", "2a", 0, 0, 0.667], ["O", "4c", 0.1889, 0.1889, 0.4978], ["O", "4c", 0.1996, 0.1996, 0.1717], ["O", "4c", 0.2031, 0.2031, 0.8274]], "relaxed_in": "r²SCAN+U (U = 1 eV on Cr)", "starting_structure": "a calculated one from the Alexandria database"}, "values": {"sites": {"Ga": {"Vzz_1e21_V_per_m2": 1.95, "asymmetry": 0.14, "Vzz_axis": "at right angles to c", "isotope": "69Ga", "quadrupole_coupling_size_MHz": 8.08, "highest_NQR_line_MHz": 4.05}, "Cr": {"Vzz_1e21_V_per_m2": 8.0, "asymmetry": 0.25, "isotope": "53Cr", "quadrupole_coupling_size_MHz": 29.0, "highest_NQR_line_MHz": 14.7}, "Ge": {"Vzz_1e21_V_per_m2": 1.88, "asymmetry": 0.08, "isotope": "73Ge", "quadrupole_coupling_size_MHz": 8.91, "highest_NQR_line_MHz": 1.48}, "O1": {"Vzz_1e21_V_per_m2": -5.07, "asymmetry": 0.31, "isotope": "17O", "quadrupole_coupling_size_MHz": 3.14, "highest_NQR_line_MHz": 0.925}, "O2": {"Vzz_1e21_V_per_m2": -6.38, "asymmetry": 0.93, "isotope": "17O", "quadrupole_coupling_size_MHz": 3.95, "highest_NQR_line_MHz": 1.06}, "O3": {"Vzz_1e21_V_per_m2": -7.07, "asymmetry": 0.71, "isotope": "17O", "quadrupole_coupling_size_MHz": 4.38, "highest_NQR_line_MHz": 1.21}}}, "ground_state": {"method": "r²SCAN+U", "program": "dft", "energy_above_hull_meV_per_atom": 91, "magnetic_order": "ferromagnetic", "kind_of_order_is_decided_in_this_method": false}, "notes_on_the_results": {"notes": ["Among the atoms of Ga, Vzz lies along 2 different directions.", "By Löwdin's projections, Ga's p orbital along the axis of Vzz holds 0.41 electrons, and the two across it 0.44 each on average. These counts move charge from anions to cations, so they compare only between sites with like neighbours, and to about 0.03 electron. In our tests an imbalance of under 0.2 electron followed the gradient poorly.", "At Cr, Ge, O1, O2 and O3, a coarser mesh of k-points may change the gradient by up to a quarter, or by 0.04 × 10²¹ V/m² where it is small.", "Where the asymmetry is near 1, Vzz's sign and axis say little.", "The remaining notes are on the crystal's structure and ground state.", "The magnetic order is undecided, since the lowest states are too close to rank with confidence.", "The electrons with a U may settle in several states, and this is the lowest that a search found in this cell.", "The crystal comes out as a metal with its U, which suits insulators: a U favours moments, and an order of charges or orbitals that would open a gap can be missed."]}, "run_times": {"this_property": ["r²SCAN+U single point with electric field gradients, 2 runs (18 atoms, spin-polarised): 45 s (512 k-points) and 66 s (1,000 k-points) on 16 vCPUs (AMD EPYC).", "r²SCAN+U single point (18 atoms, 512 k-points, spin-polarised): 46 s on 16 vCPUs (AMD EPYC).", "Together these used 42 vCPU-minutes."]}}